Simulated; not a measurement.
{"formula": "Pd3Au3Te8", "space_group": "R-3m", "property": "orbital make-up of the electronic states", "method": {"name": "r²SCAN+rVV10, with Löwdin's projections of the states", "program": "our DFT code", "known_error": "In our tests on 61 crystals, our DFT code and VASP agreed within 0.05 eV on a centre and 1 point on a share nine times in ten, but another choice of orbitals often changes a share by 10 to 60% of itself, and typically moves a centre by 0.1 eV, or by 0.3 for an early metal's d and 0.7 for a metal's p."}, "notes": ["Our DFT code projects the states on free atoms' orbitals, made orthogonal by Löwdin's method, and our own script averages over energy, so counts and shares are approximate.", "A shell's centre is the mean energy of the middle 80% of its filled states, over all its element's atoms, and its marks are the means around their 10% and 90% points. Its count includes its share of the bonds, so a formally empty shell has one too.", "Energies are from the Fermi level, and states are counted down to −12 eV, or −17 for Te 5s and Te 5p. A shell may have gaps between its marks, so its centre is a mean and needn't be a level. Weight in a distant band can pull a mark far out, and the centre too.", "Densities of states are of both spins, and are converged to about 5%, except beside narrow peaks and in dips. Those at the Fermi level are averaged over about 0.1 eV, so beside a steep edge they take in its tail.", "The rest of the states lies in shells that aren't named, such as most elements' outer s, or in no orbital, as between the atoms. Most metals' empty p shells aren't projected on, so their neighbours' counts and shares take in part of that weight.", "These states are calculated without spin–orbit coupling, which would split Au 5d and Te 5p."], "structure": {"cell": {"a": 8.063, "c": 19.85}, "sites": [["Pd", "9d", 0.5, 0, 0.5], ["Au", "3a", 0, 0, 0], ["Au", "6c", 0, 0, 0.3733], ["Te", "6c", 0, 0, 0.2375], ["Te", "18h", 0.1533, 0.8467, 0.0904]], "relaxed_in": "r²SCAN+rVV10", "starting_structure": "a calculated one from the Alexandria database"}, "values": {"filled_shells": {"Pd 4d": {"electrons_per_atom": 9.1, "centre_eV": -3.91, "lower_mark_eV": -5.5, "upper_mark_eV": -2.3}, "Au 5d": {"electrons_per_atom": 9.6, "centre_eV": -4.82, "lower_mark_eV": -6.1, "upper_mark_eV": -2.9}, "Te 5s": {"electrons_per_atom": 1.9, "centre_eV": -11.86, "lower_mark_eV": -12.8, "upper_mark_eV": -6.7}, "Te 5p": {"electrons_per_atom": 4.2, "centre_eV": -3.54, "lower_mark_eV": -6.2, "upper_mark_eV": -0.8}}, "states_at_the_fermi_level_per_eV_per_atom": 0.59, "mean_states_per_eV_per_atom_in_ranges_from_the_fermi_level": {"−1.5 to 0 eV": 0.43, "−0.3 to 0 eV": 0.44, "0 to 0.3 eV": 0.66, "0 to 1.5 eV": 0.62}, "shares_at_the_fermi_level_percent": {"Te 5p": 68, "Pd 4d": 14, "Au 5d": 9, "Te 5s": 3, "the rest": 5}, "states_at_the_fermi_level_per_eV_per_atom_of_its_element": {"Pd 4d": 0.4, "Au 5d": 0.24, "Te 5s": 0.034, "Te 5p": 0.71}}, "ground_state": {"method": "r²SCAN+rVV10", "program": "our DFT code", "energy_above_hull_meV_per_atom": 85, "magnetic_order": "none"}, "notes_on_the_results": {"notes": ["Within 1.5 eV of the Fermi level the density of states, per eV and atom and averaged over about 0.1 eV, is highest (0.69) at +0.35 eV. It stays above half of that from −1.03 to +1.48 eV. Within 1.5 eV of the Fermi level it is lowest (0.22) at the upper end of that range."]}, "run_times": {"this_property": ["Our DFT code, r²SCAN+rVV10 single point with density of states (14 atoms, 6×6×6 k-mesh, 10×10×10 k-mesh for the density of states): 39 s on 16 vCPUs (AMD EPYC)."]}}